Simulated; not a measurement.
{"formula": "C11H14Cl2N2Sn", "space_group": "P-1", "property": "band gap", "method": {"name": "HSE06, without phonons or spin–orbit coupling, but for the values that name the coupling", "program": "dft", "known_error": ""}, "notes": ["HSE06's band edges were sought on its k-mesh, at points where the ground state's bands lie at or near their edges, and where its own levels pointed to a narrower gap. So a place that symmetry doesn't fix is usually taken from those bands, and is only rough.", "The change that spin–orbit coupling makes to the gap is from HSE06 made self-consistent with it.", "Coordinates of k are in the reciprocal axes of the conventional cell."], "values": {"band_gap_eV": 3.57, "gap_type": "indirect", "valence_top_at": "zone-boundary point k = (0.5, 0.5, 0)", "conduction_bottom_at": "zone-boundary point k = (0, 0.5, 0)", "least_direct_gap_eV": 3.71, "least_direct_gap_at": "near k = (−0.06, 0.29, 0.19)", "band_gap_with_spin_orbit_eV": 3.57, "least_direct_gap_with_spin_orbit_eV": 3.71}, "structure": {"cell": {"a": 6.989, "b": 9.461, "c": 10.536, "alpha": 73.21, "beta": 89.84, "gamma": 77.73}, "sites": [["N", "2i", 0.0821, 0.377, 0.3246], ["N", "2i", 0.1761, 0.728, 0.8033], ["H", "2i", 0.0396, 0.1142, 0.8753], ["H", "2i", 0.0319, 0.3678, 0.9258], ["H", "2i", 0.1066, 0.3646, 0.4241], ["H", "2i", 0.1707, 0.4475, 0.2759], ["H", "2i", 0.2796, 0.2612, 0.9433], ["H", "2i", 0.2452, 0.6133, 0.4687], ["H", "2i", 0.2216, 0.4249, 1.0005], ["H", "2i", 0.2652, 0.7591, 0.5396], ["H", "2i", 0.3704, 0.9425, 0.947], ["H", "2i", 0.2949, 0.8412, 0.233], ["H", "2i", 0.4465, 0.697, 0.8938], ["H", "2i", 0.4295, 0.1815, 0.3925], ["H", "2i", 0.4767, 0.6148, 0.5391], ["H", "2i", 0.4713, 0.068, 0.652], ["Sn", "2i", 0.2426, 0.51, 0.7349], ["C", "2i", 0.007, 0.1824, 0.2346], ["C", "2i", 0.0778, 1.0052, 0.8569], ["C", "2i", 0.0631, 0.04, 0.2093], ["C", "2i", 0.1425, 0.2321, 0.3012], ["C", "2i", 0.1861, 0.3738, 0.9257], ["C", "2i", 0.2594, 0.9116, 0.8955], ["C", "2i", 0.3037, 0.7731, 0.8662], ["C", "2i", 0.2534, 0.9506, 0.2513], ["C", "2i", 0.3187, 0.6396, 0.5473], ["C", "2i", 0.3269, 0.1421, 0.3413], ["C", "2i", 0.3826, 0.0013, 0.3162], ["Cl", "2i", 0.1834, 0.3011, 0.6366], ["Cl", "2i", 0.3861, 0.5661, 0.1752]], "relaxed_in": "r²SCAN+rVV10", "starting_structure": "a measured one from the Crystallography Open Database"}, "ground_state": {"method": "r²SCAN+rVV10", "program": "dft", "energy_above_hull_meV_per_atom": 163, "band_gap_eV": 2.82, "band_gap_with_spin_orbit_eV": 2.82, "magnetic_order": "none"}, "notes_on_the_results": {"notes": ["The remaining notes are on the crystal's structure and ground state.", "Its volume ends 6% smaller than in the measured structure from which it began. The calculation leaves out thermal and zero-point expansion."]}, "run_times": {"this_property": ["HSE06 single point with band energies, 2 runs (60 atoms): 28 s (18 k-points, bands at 8 k-points) and 52 s (8 k-points, bands at 2 k-points) on 32 vCPUs.", "HSE06+SOC single point with band energies (60 atoms, 8 k-points, bands at 2 k-points): 91 s on 32 vCPUs (AMD EPYC).", "Together these used 91 vCPU-minutes."]}}